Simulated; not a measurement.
{"formula": "LiLaSn2", "space_group": "Cmcm", "property": "Bader charges", "method": {"name": "r²SCAN, with Bader's analysis of the density", "program": "our DFT code", "known_error": "In our tests on over 100 crystals, our DFT code's and VASP's mean charges of an element differed by 0.01 e in the median, and by about 0.3 e at most, in perchlorates, where our DFT code's match a calculation with all the electrons."}, "notes": ["Sites are numbered by element in the order of the structure's list, and are given only where an element's atoms differ by 0.05 e or more.", "A Bader charge is not an oxidation state: in a salt it's usually smaller, and in an alloy it also counts how the atoms share the space.", "Our own script averages the atoms' charges, and gives any maximum of the density on a bond between two like atoms of a non-metal or metalloid to those atoms.", "Electrons between the atoms, as in an electride, count as an atom's unless the density has a maximum there.", "The values leave out spin–orbit coupling."], "values": {"mean_charges_e": {"Li": 0.83, "La": 1.43, "Sn": -1.13}, "charges_of_unlike_sites_e": {"Sn1": -1.1, "Sn2": -1.17}, "mean_basin_volumes_Å3": {"Li": 3.4, "La": 25.9, "Sn": 35.9}}, "structure": {"cell": {"a": 4.615, "b": 19.304, "c": 4.542}, "sites": [["Li", "4c", 0, 0.1758, 0.25], ["La", "4c", 0, 0.3935, 0.25], ["Sn", "4c", 0, 0.0435, 0.25], ["Sn", "4c", 0, 0.7495, 0.25]], "relaxed_in": "r²SCAN", "starting_structure": "a calculated one from the Materials Project"}, "ground_state": {"method": "r²SCAN", "program": "our DFT code", "energy_above_hull_meV_per_atom": 0, "magnetic_order": "none"}, "run_times": {"this_property": ["Our DFT code, r²SCAN single point with Bader charges (8 atoms, 448 k-points): 26 s on 4 vCPUs (AMD EPYC)."]}}